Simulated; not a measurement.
{"formula": "Cu6IrO8Cl", "space_group": "Fm-3m", "property": "orbital make-up of the electronic states", "method": {"name": "r²SCAN+U (U = 3 eV on Cu), with Löwdin's projections of the states", "program": "our DFT code", "known_error": "In our tests on eleven compounds of Cr to Ni, VASP's U, which acts on other orbitals than our DFT code's, gave the d states 1 to 9 points more of the valence edge, in one made the lowest empty state another band's, and moved the d states' centre up by up to 0.4 eV and the anion's p down by up to 0.6 in the five where those were compared, while another choice of orbitals often changes a share by 10 to 60% of itself."}, "notes": ["Our DFT code projects the states on free atoms' orbitals, made orthogonal by Löwdin's method, and our own script averages over energy, so counts and shares are approximate.", "A shell's centre is the mean energy of the middle 80% of its filled states, over all its element's atoms, and its marks are the means around their 10% and 90% points. Its count includes its share of the bonds, so a formally empty shell has one too.", "What a shell has below the lowest energy that is counted, as in the 2s bands of N, O and F, is left out, so its count can be short.", "Energies are from the valence-band top, and states are counted down to −12 eV. A shell may have gaps between its marks, so its centre is a mean and needn't be a level. Weight in a distant band can pull a mark far out, and the centre too.", "The U lowers the filled states of the shell that it acts on and raises the empty ones, so these figures depend on its size.", "The shares of the highest filled and the lowest empty state are means over any states that are degenerate with them. Those within 0.3 eV can differ, since a flatter band nearby can outweigh that state.", "The rest of the states lies in shells that aren't named, such as most elements' outer s, or in no orbital, as between the atoms. Most metals' empty p shells aren't projected on, so their neighbours' counts and shares take in part of that weight.", "These states are calculated without spin–orbit coupling, which would split Ir 5d.", "The remaining notes are on the crystal's structure and ground state.", "In our tests on ten oxides and oxychlorides of divalent Cu, the gap in r²SCAN with a U missed measured ones by 0.4 eV on average, and was from 1.0 too narrow to 0.4 too wide.", "r²SCAN+U can choose the wrong magnetic order, or give one to a crystal that really has none.", "Where Cu is beyond divalent, the gap and the moments can be false: r²SCAN with a U gave both to LaCuO₃, whose films are paramagnetic metals (Wang et al., arXiv:2504.07369, 2025)."], "caution": "The crystal's structure or ground state is in some doubt; see the notes after the results.", "structure": {"cell": {"a": 9.062}, "sites": [["Cu", "24d", 0, 0.25, 0.25], ["Ir", "4a", 0, 0, 0], ["O", "32f", 0.1347, 0.1347, 0.1347], ["Cl", "4b", 0.5, 0.5, 0.5]], "relaxed_in": "r²SCAN+U (U = 3 eV on Cu)", "starting_structure": "a calculated one, made by putting other elements into a structure from the Materials Project or the Crystallography Open Database and relaxing it with the learned potential PET-OMat"}, "values": {"filled_shells": {"Cu 3d": {"electrons_per_atom": 9.2, "centre_eV": -3.96, "lower_mark_eV": -6.4, "upper_mark_eV": -2.2}, "Ir 5d": {"electrons_per_atom": 6.5, "centre_eV": -3.7, "lower_mark_eV": -7.3, "upper_mark_eV": -1.1}, "O 2p": {"electrons_per_atom": 5.0, "centre_eV": -4.37, "lower_mark_eV": -7.2, "upper_mark_eV": -1.4}, "Cl 3p": {"electrons_per_atom": 5.7, "centre_eV": -2.16, "lower_mark_eV": -4.0, "upper_mark_eV": -1.2}}, "shares_within_0.3_eV_of_the_valence_band_top_percent": {"O 2p": 67, "Cu 3d": 29, "Ir 5d": 1, "the rest": 3}, "shares_within_0.3_eV_of_the_conduction_band_bottom_percent": {"Cu 3d": 56, "O 2p": 19, "Ir 5d": 15, "the rest": 10}, "shares_of_the_highest_filled_state_percent": {"O 2p": 71, "Cu 3d": 27, "the rest": 2}, "shares_of_the_lowest_empty_state_percent": {"Cu 3d": 62, "Ir 5d": 13, "O 2p": 13, "Cl 3p": 1, "the rest": 11}}, "ground_state": {"method": "r²SCAN+U", "program": "our DFT code", "energy_above_hull_meV_per_atom": 0, "magnetic_order": "antiferromagnetic"}, "notes_on_the_results": {"notes": ["The remaining notes are on the crystal's structure and ground state.", "In rougher runs, whose k-points may differ, another magnetic order lies only 0.8 meV per Cu above the one that is given, and has a gap in r²SCAN+U that is about 0.5 eV narrower.", "In its magnetic order, a distortion shifts atoms by up to 0.04 Å, which is averaged out in the structure that is given.", "The electrons with a U may settle in several states, and this is the lowest that a search found in this cell."]}, "run_times": {"this_property": ["Our DFT code, r²SCAN+U single point with density of states (32 atoms, 48 k-points, 486-point k-mesh for the density of states, spin-polarised): 95 s on 16 vCPUs (Intel Xeon)."]}}